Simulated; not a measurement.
{"formula": "Y2Hf2O7", "space_group": "Fd-3m", "property": "Seebeck coefficient against doping and temperature", "of": {"carriers": "electrons"}, "method": {"name": "Boltzmann equation at a constant relaxation time, on HSE06's bands with spin–orbit coupling, as our own script fitted them to its levels and r²SCAN's", "program": "The DFT code and BoltzTraP2 26.3.1", "known_error": "In our only tests with gaps over 1 eV in r²SCAN, on three oxides and TiCoSb, whose gaps reach 2.2 eV, it fell short of all 14 measured coefficients, typically by a third."}, "notes": ["BoltzTraP2 interpolated the bands from 40 k-points that symmetry leaves distinct, and misses further points near the edges by about 2 meV.", "Each mass is that of one parabolic band with as many electrons and the same conductivity or Seebeck coefficient.", "While one sign of carrier conducts, the coefficient depends on how the relaxation time changes with energy, and not on its length. The second set of values has scattering in proportion to the density of states, which in doped crystals missed measurements by more, nearly always falling short, and sometimes had the wrong sign.", "The highest power factor is sought among the dopings of 10¹⁷ to 10²¹ per cm³ that give the coefficient the carriers' own sign, and leave the Fermi level within 0.5 eV of the gap.", "Doping only moves the Fermi level in the static crystal's bands, which is crude at 10²¹ per cm³. Phonon drag and polarons are left out, and whether the crystal can be so doped or so heated isn't calculated.", "The remaining notes are on the crystal's structure and ground state.", "The gap in r²SCAN is typically 20 to 30% too narrow, by our tests."], "structure": {"origin_choice": 2, "cell": {"a": 10.457}, "sites": [["Y", "16c", 0, 0, 0], ["Hf", "16d", 0.5, 0.5, 0.5], ["O", "8a", 0.125, 0.125, 0.125], ["O", "48f", 0.4117, 0.125, 0.125]], "relaxed_in": "r²SCAN", "starting_structure": "a calculated one from the Materials Project"}, "values": {"net_doping_per_cm3": [1e+18, 1e+19, 1e+20, 1e+21], "seebeck_coefficient_microvolt_per_K": {"300 K": [-436, -243, -86, -21], "600 K": [-528, -332, -152, -42], "900 K": [-583, -386, -198, -60]}, "seebeck_coefficient_with_scattering_by_density_of_states_microvolt_per_K": {"300 K": [-383, -194, -52, 0], "600 K": [-472, -277, -102, -2], "900 K": [-524, -327, -141, -7]}, "conductivity_over_relaxation_time_1e18_per_ohm_m_s": {"300 K": [0.042, 0.42, 3.9, 26], "600 K": [0.039, 0.39, 3.7, 25], "900 K": [0.036, 0.36, 3.4, 24]}, "fermi_level_above_the_conduction_band_bottom_eV": {"300 K": [-0.07, 0.0, 0.11, 0.44], "600 K": [-0.19, -0.07, 0.09, 0.43], "900 K": [-0.34, -0.15, 0.05, 0.42]}, "conductivity_mass_in_electron_masses": {"300 K": [0.67, 0.67, 0.72, 1.1], "600 K": [0.72, 0.73, 0.77, 1.1], "900 K": [0.78, 0.79, 0.83, 1.2]}, "seebeck_mass_in_electron_masses": {"300 K": [0.64, 0.64, 0.65, 0.7], "600 K": [0.65, 0.65, 0.67, 0.7], "900 K": [0.67, 0.67, 0.68, 0.67]}, "highest_power_factor_over_relaxation_time_1e10_W_per_m_K2_s": {"300 K": 3.2, "600 K": 8.5, "900 K": 14}, "doping_at_that_power_factor_per_cm3": {"300 K": 4e+19, "600 K": 1e+20, "900 K": 2e+20}, "seebeck_coefficient_at_that_power_factor_microvolt_per_K": {"300 K": -138, "600 K": -139, "900 K": -147}, "gap_of_these_bands_eV": 4.72}, "ground_state": {"method": "r²SCAN", "program": "dft", "energy_above_hull_meV_per_atom": 34, "magnetic_order": "none"}, "notes_on_the_results": {"notes": ["The bands are r²SCAN's, corrected by a fit to HSE06's own levels at 33 k-points. Near the edges the fit misses a point that is left out of it by about 2 meV, on average.", "The bands have a gap of 4.72 eV, against a gap of 3.69 eV in r²SCAN with spin–orbit coupling.", "Within 0.3 eV of their bottom, the conduction bands have minima at Γ (one valley)."]}, "run_times": {"this_property": ["r²SCAN+SOC single point with band energies, 4 runs (22 atoms, 3×3×3 k-mesh): from 10 s (bands at 3 k-points) to 35 s (bands at 51 k-points) on 16 vCPUs (AMD EPYC), summing to 72 s.", "Gaussian-process model of a hybrid's correction to the bands, 3 runs: 1 s each on 4 vCPUs (AMD EPYC), summing to 3 s.", "HSE06+SOC single point with band energies, 5 runs (22 atoms, 16 k-points, bands at 6 k-points, light settings): 74 to 86 s each on 32 vCPUs (AMD EPYC), summing to 6.8 min.", "BoltzTraP2, band interpolation and Boltzmann transport (22 atoms, 13 bands, 40 irreducible k-points): 5 s on 4 vCPUs (AMD EPYC).", "BoltzTraP2, band interpolation and search for valleys (22 atoms, 13 bands, 40 irreducible k-points): 2 s on 4 vCPUs (AMD EPYC).", "Together these used 3.9 vCPU-hours."]}}